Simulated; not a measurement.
{"formula": "Ag3Au2Ga3", "space_group": "Cmcm", "property": "plasma frequency and Fermi velocity", "method": {"name": "r²SCAN", "program": "The DFT code and BoltzTraP2 26.3.1", "known_error": "In our tests on 28 metals, its plasma frequencies missed the measured ones by 13% in the median and were mostly too high, most of all in the magnets Fe and FeSn, at 1.7 and 2.6 times the measured."}, "notes": ["BoltzTraP2 interpolated the bands from 2416 irreducible k-points. The sums over the Fermi surface are at 300 K, without spin–orbit coupling. The plasma frequency is Drude's, unscreened. All electrons are taken to have one mean free path λ, which isn't calculated. Correlations that make electrons heavier are left out."], "values": {"plasma_frequency_eV": 5.19, "rms_fermi_velocity_1e5_m_per_s": 8.27, "resistivity_times_mean_free_path_1e-16_ohm_m2": 16.0, "lowest_plasma_frequency_eV": 5.04, "highest_plasma_frequency_eV": 5.44, "resistivity_times_mean_free_path_along_best_axis_1e-16_ohm_m2": 15.3, "resistivity_times_mean_free_path_along_worst_axis_1e-16_ohm_m2": 16.8}, "structure": {"cell": {"a": 3.091, "b": 10.553, "c": 16.988}, "sites": [["Ag", "4c", 0, 0.1268, 0.25], ["Ag", "8f", 0, 0.4735, 0.1342], ["Au", "8f", 0, 0.2585, 0.6151], ["Ga", "4c", 0, 0.8595, 0.25], ["Ga", "8f", 0, 0.1201, 0.015]], "relaxed_in": "r²SCAN", "starting_structure": "a calculated one from the Alexandria database"}, "ground_state": {"method": "r²SCAN", "program": "dft", "energy_above_hull_meV_per_atom": 68, "magnetic_order": "none"}, "notes_on_the_results": {"notes": ["The plasma frequency is 5.44 eV along c, 5.08 along b and 5.04 along a, with a root mean square of 5.19. On their own k-mesh, these sums have 0.26 states per eV and atom at the Fermi level.", "The resistivity times λ is 15.3 × 10⁻¹⁶ Ω m² along a, 16.0 along c and 16.8 along b, with a harmonic mean of 16.0."]}, "run_times": {"this_property": ["r²SCAN single point with band energies, 13 runs (16 atoms, 216 k-points): from 20 s (bands at 72 k-points) to 80 s (bands at 320 k-points) on 16 vCPUs (Intel Xeon), summing to 11 min.", "BoltzTraP2, band interpolation and Boltzmann transport, 5 runs (16 atoms): from 5 s (7 bands, 72 irreducible k-points) to 41 s (8 bands, 2,416 irreducible k-points) on 4 vCPUs, summing to 80 s.", "Together these used 3.1 vCPU-hours."]}}